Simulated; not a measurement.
{"property": "XPS core-level shifts at a defect", "host": "bulk 2H-WS₂", "formula": "WS2", "space_group": "P6_3/mmc", "defect": "an interstitial H", "symbol": "H_i(-1)", "charge": -1, "series": ["Core-level shifts of the host's atoms around an interstitial guest in bulk 2H-WS₂"], "method": "Every value is calculated by DFT, and not measured, in the plane-wave PAW program VASP 6.6.1. The cell has 120 sites, on the measured lattice (Schutte et al., Journal of Solid State Chemistry, 1987, doi:10.1016/0022-4596(87)90057-0), with one mean-value k-point, a cutoff of 320 eV and the PAW files H, S_GW and W_sv. The start is the lowest state of this charge in an earlier search of many sites, shapes and spins, in r²SCAN and HSE06. Its relaxation is in the meta-GGA r²SCAN, as a closed shell. That state's bonds, charges and core levels are used to choose at most three atoms, within 5.5 Å of the defect. On that structure, r²SCAN, the screened hybrid HSE06 and the GGA PBEsol give each one's binding energy as the difference of two total energies (ΔSCF), without and with a whole core hole. Its electron leaves the cell, the valence electrons relax, and the atoms and the other core electrons are held. The hole has no spin, and there is no spin–orbit coupling. Such an energy holds a constant of the PAW file, so only its shift is given, from a reference in the same supercell. Our own code aligns each cell with the perfect one by its far atoms' core levels, and takes out the potential of a charged defect's images, as Kumagai and Oba's point charges (Phys. Rev. B 89, 195205) in the crystal's calculated static permittivity. Bader charges are from critic2, with the smooth valence density summed in the whole density's basins, so they can differ from all-electron ones. The warm-ups start from neutral atoms' density, which in a charged cell draws a harmless warning from VASP's mixer (BRMIX).", "definitions": "A positive shift is to a higher binding energy. It's that between two peaks of one sample, with one Fermi level, in the limit of few defects. A defect that moves the Fermi level also moves all the peaks together, which isn't counted. A charged defect's own potential is counted, with no screening by free carriers or by a nearby defect of the other sign. The initial-state part is from the Kohn–Sham core level in the ground state, and the screening part is the rest, which is negative where the electrons screen the hole better than at the reference. The final state is the one that an SCF with a closed shell reached, and there are no satellites, widths or intensities. Few atoms lie beside a dilute defect, so a shift doesn't show that its peak could be seen. A small v is a vacancy.", "lab_check": "This method missed its lab check, whose mark was a mean miss of 25%. On 36 shifts of a host's atom with one or two known bonds changed, r²SCAN's mean miss was 0.63 eV, or 56% of the measured shifts' mean size (59% in HSE06 and 52% in PBEsol). Of the 34 that were measured at 0.3 eV or more, it gave 33 the right sign and 1 almost no shift, but it gave the smaller shift of Si–H in silicon the wrong sign. All are lines of O, C, Si, Ge or As, so no metal's line was checked, and none was measured at a lone defect in a bulk crystal. They are of the same bond at a surface, at an interface or in a film, where its strain, screening and charge differ. Our shift was too large in 13 of the 14 where our defect was charged (mostly O–H), and too small in 15 of the 22 where it was neutral. On 6 shifts between two forms of a guest, mostly in heavily doped or implanted samples, r²SCAN's mean miss was 2.55 eV (89%), with every sign right. Most of that miss is from two shifts in SiO₂ between forms of opposite charge, which it made about 2.5 times too large.", "known_error": "In our tests in r²SCAN, a cell about twice as large moved 35 shifts at 16 charged defects by a mean 0.02 eV (1.5% of their mean size) and at most 0.08, and 12 shifts at 6 neutral ones by a mean 0.04 eV (6%) and at most 0.15, at a deep defect in silicon. A cutoff of 600 eV with harder PAW files for the light elements moved 20 shifts by a mean 0.01 eV (0.7%). Like atoms' core levels in the perfect cells differ by up to 0.04 eV, and mostly by under 0.01, so a shift of under 0.1 eV means little. Searching 61 defects again, with three times the random moves, found a lower state at 7 of their 183 stable charges (4%).", "notes": ["H has no core level.", "In our tests on a few gas molecules, the frozen core of this PAW file for S made S 2p shifts about 6% larger than all-electron ΔSCF's in PySCF."], "lines": [{"line": "S 2p", "atom": "S2", "which": "an S that is bonded to H, and is on or near a site of its own, 1.5 Å from the nearest part of the defect", "neighbours_in_r²SCAN": "1 H at 1.47 Å and 3 W at 2.42 to 2.71 Å", "Bader_charge_in_r²SCAN_e": -0.5, "against": "the line of S in the perfect crystal", "shift_eV": {"r²SCAN": -0.13, "HSE06": -0.15, "PBEsol": -0.16}, "agreement_between_methods": "The three methods agree on the sign. They span 0.03 eV, or 20% of their mean size.", "parts_in_r²SCAN_eV": {"initial_state": -0.14, "screening": 0.01}, "alignment_and_images_included_in_r²SCAN_eV": -0.24, "reference_sites_in_r²SCAN": [{"neighbours": "3 W at 2.40 Å", "Bader_charge_e": -0.68}]}, {"line": "W 4f", "atom": "W17", "which": "of the W at and around the defect, the one with the largest initial-state shift, which is on or near a site of its own, 4.2 Å from the nearest part of the defect", "neighbours_in_r²SCAN": "6 S at 2.37 to 2.71 Å", "Bader_charge_in_r²SCAN_e": 1.25, "against": "the line of W in the perfect crystal", "shift_eV": {"r²SCAN": -1.06, "HSE06": -1.17, "PBEsol": -0.97}, "agreement_between_methods": "The three methods agree on the sign. They span 0.20 eV, or 19% of their mean size.", "parts_in_r²SCAN_eV": {"initial_state": -0.9, "screening": -0.16}, "alignment_and_images_included_in_r²SCAN_eV": -0.23, "reference_sites_in_r²SCAN": [{"neighbours": "6 S at 2.40 Å", "Bader_charge_e": 1.36}]}, {"line": "S 2p", "atom": "S18", "which": "of the S at and around the defect, the one with the largest initial-state shift, which is on or near a site of its own, 4.4 Å from the nearest part of the defect", "neighbours_in_r²SCAN": "3 W at 2.37 to 2.40 Å", "Bader_charge_in_r²SCAN_e": -0.71, "against": "the line of S in the perfect crystal", "shift_eV": {"r²SCAN": -0.45, "HSE06": -0.49, "PBEsol": -0.42}, "agreement_between_methods": "The three methods agree on the sign. They span 0.07 eV, or 15% of their mean size.", "parts_in_r²SCAN_eV": {"initial_state": -0.45, "screening": 0.0}, "alignment_and_images_included_in_r²SCAN_eV": -0.24, "reference_sites_in_r²SCAN": [{"neighbours": "3 W at 2.40 Å", "Bader_charge_e": -0.68}]}], "structure_in_r²SCAN": {"shape": "One H lies between the sites, with 1 S at 1.47 Å.", "largest_force_eV_per_Å": 0.02, "triplet_above_the_closed_shell_at_this_structure_and_k_point_eV": 0.52, "nearest_and_most_shifted_atoms": {"columns": "atom, x, y and z (Å from the defect's middle), Bader charge (e), and initial-state shift (eV; S 2p and W 4f) from its own site in the perfect crystal, or for one of the defect's own atoms from its reference", "rows": ["H1 0.000 0.000 0.000 -0.05 –", "S2 -1.005 0.584 0.907 -0.50 -0.14", "S3 0.443 -2.078 1.068 -0.68 -0.33", "S4 2.021 0.660 1.066 -0.68 -0.33", "S5 -1.159 -1.151 -1.966 -0.68 -0.18", "S6 0.422 1.588 -1.965 -0.68 -0.18", "S7 1.992 -1.145 -1.954 -0.68 -0.18", "W8 -1.136 -1.130 2.605 +1.31 -0.47", "W9 0.414 1.555 2.605 +1.31 -0.47", "W10 2.009 -1.156 2.636 +1.35 -0.35", "S11 -2.739 -2.060 1.074 -0.70 -0.38", "S12 0.418 3.408 1.075 -0.70 -0.39", "S13 -2.731 1.582 -1.958 -0.68 -0.19", "W14 -1.155 0.672 -3.528 +1.35 -0.18", "W15 0.423 -2.058 -3.525 +1.35 -0.18", "W16 1.997 0.671 -3.526 +1.35 -0.18", "W17 -2.732 1.582 2.734 +1.25 -0.90", "S18 -1.127 0.655 4.211 -0.71 -0.45", "S19 -4.270 0.690 1.106 -0.70 -0.44", "S20 -2.728 3.358 1.105 -0.70 -0.44", "S21 -2.718 -2.054 4.202 -0.70 -0.40", "S22 0.426 3.386 4.203 -0.70 -0.41"]}, "primitive_cell_Å": ["3.1530 0.0000 0.0000", "-1.5765 2.7306 0.0000", "0.0000 0.0000 12.3230"], "supercell_matrix": [[0, -4, 0], [1, 0, 1], [-5, -3, 0]], "nearest_image_Å": 12.6}, "run_times": ["r²SCAN relaxation in VASP, with core levels and a triplet's single point (121 atoms): 922 s on 16 vCPUs (AMD EPYC).", "r²SCAN relaxation of the perfect cell in VASP, with core levels (120 atoms): 368 s on 16 vCPUs (AMD EPYC).", "r²SCAN single point in VASP, and its Bader charges in critic2, 2 runs (120 to 121 atoms): 146 to 170 s each on 16 vCPUs (AMD EPYC).", "r²SCAN single points without a core hole and with each, in VASP, from a semilocal warm-up, 3 runs (120 to 121 atoms): 343 to 639 s each on 16 vCPUs (AMD EPYC, Intel Xeon).", "HSE06 single point without a core hole, in VASP, from a semilocal warm-up, 2 runs (120 to 121 atoms): 841 to 1,039 s each on 16 vCPUs (AMD EPYC).", "HSE06 single point with a core hole, in VASP, from a semilocal warm-up, 5 runs (120 to 121 atoms): 802 to 1,259 s each on 16 vCPUs (AMD EPYC, Intel Xeon).", "PBEsol single points without a core hole and with each, in VASP, from a semilocal warm-up, 3 runs (120 to 121 atoms): 160 to 298 s each on 16 vCPUs (AMD EPYC, Intel Xeon).", "PBEsol single point without a core hole, in VASP, from a semilocal warm-up (120 atoms): 90 s on 16 vCPUs (Intel Xeon)."]}